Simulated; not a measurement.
{"material": "amorphous Ge₃₆As₂₀Se₄₄", "nominal_atomic_percent": {"As": 20.0, "Ge": 36.0, "Se": 44.0}, "how_its_cells_were_made": "A learned potential (a NEP) cooled 6 melts of about 100 atoms (starting temperature 1200 K) at 0.7 K/ps, under 0.3 GPa, and another, PET-MAD, annealed them. VASP, in r²SCAN+rVV10 without spin, then relaxed each glass's atoms and volume at 0 K. The melts were cooled under a load, which was chosen to bring six trial glasses near their measured densities. So fast a quench leaves more disorder than a real glass has, and the composition may really crystallise or unmix.", "cells": 6, "density": {"method": "The volume that VASP's r²SCAN+rVV10 gave after the learned potential's quench.", "known_error": "It was about 4% under the measured density in 32 chalcogenide glasses and films.", "g_per_cm3": 4.63}, "thermal_conductivity": {"method": "Calculated by the harmonic theory of Allen and Feldman, in r²SCAN+rVV10 without spin, by our plane-wave PAW DFT code. That relaxed each cell's atoms again at its volume, to 0.003 eV/Å, and found its force constants by perturbation theory, at 300 eV and Γ. They were interpolated to 4×4×4 wavevectors, with the long-ranged forces of the Born charges. Those forces are left out in cells 2, 3 and 5, and the levels there are smeared by 0.05 eV. A mode's diffusivity sums its couplings to the others by the heat flux, and we gave that sum's delta function a Gaussian's standard deviation of 0.42 to 0.45 meV, which is four spacings of the lower half of the modes. The modes have Bose–Einstein statistics, and the structure is frozen at every temperature. Anharmonicity, the long free paths of sound waves, any electrons' heat and a film's interfaces are left out.", "known_error": "It usually reads low, and it failed its check on changes. For about 35 chalcogenide glasses and films at room temperature, it gave a median of about 0.75 of the measured value, and 0.6 to 1.15 for eight in ten. Most bulk selenides read about 0.7, as did Ge₂Sb₂Te₅, the best-measured film, while one laboratory's films and two Te-rich glasses mostly read high. It followed the changes among bulk Ge–Ga–Se glasses, but among like tellurides it did worse than assuming none. Other temperatures are unchecked, and many such glasses soften or crystallise below 600 K.", "numerical_tests": "In tests on about ten chalcogenide cells, another k-point moved the value at 300 K by up to 4%, and the recommended 500 eV by about 1% at most. Leaving out the Born charges' forces lowered it by 2 to 6%. VASP's force constants, with our own sum, gave 7% more in one cell. Twice the atoms moved GeSe₂'s by −1 ± 3%.", "at_300_k_w_per_m_k": 0.18, "its_standard_error_over_the_cells": 0.006, "by_cell_at_300_k_w_per_m_k": {"1": 0.181, "2": 0.183, "3": 0.168, "4": 0.187, "5": 0.161, "6": 0.201}, "thermal_diffusivity_at_300_k_mm2_per_s": 0.125, "by_temperature_w_per_m_k": {"100 K": 0.16, "150 K": 0.171, "200 K": 0.176, "250 K": 0.179, "300 K": 0.18, "400 K": 0.182, "500 K": 0.182, "600 K": 0.183}, "notes_on_the_results": {"cautions": ["Cell 2: Its response to a field was very uneven, or off by over 10% by the program's estimate, so it was run again without the field."]}}, "minimum_thermal_conductivity": {"method": "Cahill and Pohl's formula, for comparison, with the speeds of sound from Voigt's averages of VASP's r²SCAN+rVV10 elastic constants. For those a learned potential proposed how the ions follow a strain.", "known_error": "It reads high. For about 35 chalcogenides, the value at 300 K was a median 1.3 times the measured one, and 1.1 to 2.1 for eight in ten. Such cells' Young's moduli average about 14% under the measured ones, so the speeds are probably a little low.", "longitudinal_and_transverse_speeds_km_per_s": [2.79, 1.54], "at_300_k_w_per_m_k": 0.35, "at_high_temperature_w_per_m_k": 0.36}, "thermodynamics": {"method": "Our harmonic sums over the same r²SCAN+rVV10 modes of our DFT code, at constant volume.", "known_error": "They weren't checked against measurements. They leave out anharmonicity, expansion, the glass transition and the configurational entropy.", "heat_capacity_j_per_g_k": {"100 K": 0.221, "150 K": 0.269, "200 K": 0.292, "250 K": 0.304, "300 K": 0.311, "400 K": 0.318, "500 K": 0.322, "600 K": 0.324}, "vibrational_entropy_at_300_k_j_per_k_and_mole_of_atoms": 38.8, "zero_point_energy_mev_per_atom": 28.1}, "vibrations": {"method": "Our sums over the same harmonic r²SCAN+rVV10 modes and Allen–Feldman diffusivities of our DFT code, with the cells pooled. A participation ratio is 1 where all atoms share a mode's energy equally.", "known_error": "They weren't checked against measurements. In four cells of various glasses, VASP's wavenumbers agreed within about 5 cm⁻¹ (root mean square). So small a cell describes the lowest band poorly, and overstates a localised mode's participation ratio.", "columns": ["per cent of the modes", "their mean diffusivity in mm²/s", "per cent of the conductivity at 300 K", "their mean participation ratio at Γ", "per cent of the infrared intensity at Γ, by the Born charges of cells 1, 4 and 6"], "by_wavenumber_per_cm": {"0 to 20": [1.1, 0.742, 7.1, 0.26, 0.6], "20 to 40": [6.2, 0.352, 18.4, 0.43, 0.9], "40 to 60": [9.2, 0.262, 20.3, 0.48, 1.7], "60 to 80": [10.6, 0.202, 17.9, 0.46, 3.1], "80 to 100": [10.5, 0.157, 13.7, 0.49, 4.7], "100 to 120": [8.5, 0.12, 8.4, 0.45, 3.9], "120 to 140": [5.7, 0.073, 3.4, 0.33, 3.8], "140 to 160": [3.4, 0.04, 1.1, 0.19, 3.7], "160 to 180": [4.2, 0.028, 0.9, 0.16, 7.6], "180 to 200": [5.5, 0.028, 1.2, 0.16, 9.5], "200 to 220": [6.2, 0.026, 1.2, 0.17, 9.5], "220 to 240": [6.7, 0.028, 1.4, 0.17, 12.6], "240 to 260": [8.5, 0.036, 2.3, 0.21, 16.1], "260 to 280": [7.2, 0.033, 1.7, 0.17, 13.2], "280 to 300": [5.1, 0.019, 0.7, 0.11, 6.2], "300 to 320": [1.4, 0.008, 0.1, 0.05, 3.0]}}, "dielectric_response": {"method": "Perturbation theory in r²SCAN+rVV10 by our DFT code, on one shifted k-point, with the ions' part from the harmonic modes at Γ. One soft mode can dominate that part in a cell, so these are medians over cells 1, 4 and 6.", "known_error": "These weren't checked against measurements, and defect levels in a quenched cell's gap can inflate them. In 99 chalcogenide cells the electronic constant was a median 6% above that of a method in VASP, and the static one 9%. In cells 1, 4 and 6, the program warned that the k-points may be too few for this response.", "electronic_dielectric_constant": 10.6, "static_dielectric_constant": 16.6, "mean_born_charges_e": {"As": 0.02, "Ge": 2.11, "Se": -1.7}}, "run_times": ["r²SCAN+rVV10 relaxation, perturbation theory with a field and Allen–Feldman sums in our DFT code, 4 runs (100 atoms): 916 to 1,065 s each on 16 vCPUs (AMD EPYC).", "r²SCAN+rVV10 relaxation, perturbation theory and Allen–Feldman sums in our DFT code, 3 runs (100 atoms): 791 to 937 s each on 16 vCPUs (AMD EPYC)."]}